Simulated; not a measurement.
{"subject": "cubic BN with Cd on 6.25% of the B sites (5.3×10²¹ cm⁻³)", "series": ["Dopants on 6.25% of the B sites of cubic BN (5.3×10²¹ cm⁻³)", "Cd on B in cubic BN"], "host": {"name": "cubic BN", "space_group": "F-43m", "conventional_vectors_ang": {"a": [3.61, 0.0, 0.0], "b": [0.0, 3.61, 0.0], "c": [0.0, 0.0, 3.61]}, "about": "Its lattice was relaxed beforehand in our DFT code, with r²SCAN.", "conduction_edge_at": "X", "valence_edge_at": "Γ"}, "cell": {"about": "One neutral dopant in a periodic cell with the undoped lattice, so the dopants form an ordered array, all of them substitutional, with no pairs, clusters or compensating defects. It doesn't show whether so much can be dissolved, or how much of it would be active in a real sample. In particular, one neutral dopant can't form a negative DX centre by taking another's electron.", "formula": "B15N16Cd", "nearest_dopants_apart_ang": 6.3, "vectors_ang": [[-3.61, 3.61, 3.61], [3.61, -3.61, 3.61], [3.61, 3.61, -3.61]]}, "structure": {"method": "r²SCAN in VASP 6.6.1 (our patched build), on a k-mesh of 4×4×4, shifted off Γ, with our own optimiser. PBEsol first relaxed 6 starts with no symmetry in a cell of 64 atoms: the dopant on its site, with its neighbours moved out or in, with a bond broken in either of two ways, and shaken. r²SCAN then relaxed the lowest few there, each with the symmetry that it nearly had, and the best once more with no symmetry and a bond stretched. The lowest, and up to three others that might be lower at this concentration, were then relaxed in this cell. A form with less symmetry is taken only if it's lower by about 0.03 eV. In r²SCAN, a dopant whose valence differs from the replaced atom's began with a moment, and unless one is given lost it, or was lower without it. A hybrid's own relaxation, which wasn't run, might trap a carrier that this leaves free.", "site": "B site, beside 4 N", "point_group": "-43m", "keeps_the_site's_symmetry": true, "dopant's_move_ang": 0.0, "bonds_ang": ["N 1.927", "N 1.927", "N 1.927", "N 1.927"], "moment_bohr_magnetons": 1.0, "the_replaced_atom's_bonds_ang": ["N 1.563", "N 1.563", "N 1.563", "N 1.563"], "atoms_near_the_dopant_ang": ["Cd 0.000 0.000 0.000", "N 1.113 -1.113 -1.113", "N -1.113 -1.113 1.113", "N -1.113 1.113 -1.113", "N 1.113 1.113 1.113", "B -0.043 -1.844 1.844", "B -0.043 1.844 -1.844", "B -1.844 -0.043 1.844", "B 1.844 1.844 0.043", "B 1.844 0.043 1.844", "B -1.844 1.844 -0.043", "B 0.043 1.844 1.844", "B 0.043 -1.844 -1.844", "B 1.844 -0.043 -1.844", "B 1.844 -1.844 -0.043", "B -1.844 0.043 -1.844", "B -1.844 -1.844 0.043", "N 0.865 -2.704 0.865", "N -2.704 -0.865 -0.865", "N 0.865 0.865 -2.704", "N 2.704 0.865 -0.865", "N 2.704 -0.865 0.865", "N 0.865 2.704 -0.865", "N 0.865 -0.865 2.704", "N -2.704 0.865 0.865", "N -0.865 2.704 0.865", "N -0.865 0.865 2.704", "N -0.865 -0.865 -2.704", "N -0.865 -2.704 -0.865"]}, "lattice_strain": {"method": "r²SCAN in VASP 6.6.1 (our patched build): the doped cell's stress, less the undoped cell's and corrected for the plane waves' cutoff and the forces left on its atoms, over the host's stiffness. This is the strain that would free the cell, to first order, averaged over the dopant's orientations. It includes the free carriers' own effect. The bands below are at the undoped lattice, and the gap's further change is the undoped host's under this strain, in r²SCAN.", "known_error": "Against measured lattices, for 17 dopants in Si, Ge, diamond, GaAs, GaSb and two oxides, the median error in the strain over the dopants' density was 0.25 Å³, or 9%, with every sign right, which passed our check. In those oxides, Nb's in SrTiO₃ was 1% too large, and Sn's in In₂O₃ 37% too small. It has no layered host.", "mean_linear_strain_percent": 2.807, "linear_strain_over_the_dopants'_density_ang3": 5.28, "gap's_further_change_eV": -0.11}, "bands": {"method": "Each method is a self-consistent run in VASP 6.6.1 (our patched build) on the structure above, with a Gaussian smearing of 0.08 eV and no spin–orbit coupling. Our own script unfolds its orbitals by projecting them on the host's Bloch states. A doped cell's band edge is where most of the weight of the host's edge state has gone, so the dopant's own states may lie in the gap beyond it. Where the dopant splits degenerate states, an edge or valley is the mean of those that fold onto one k-point of the cell. Changes are from the same cell with no dopant, and an edge's own shift is against the mean potential at the cores of the host's atoms beyond the dopant's neighbours. A share on an atom is that of the weight within all the atoms' spheres. Carriers count as free where over half of their orbital (or 35%, if that gives a whole number of them) lies on the host's few states nearest the edge, or nearly all on its nearest dozen, and the edge itself holds some. Two filled orbitals that share one such state evenly count as one. The plane waves reach 430 eV, with the PAW files B_GW, Cd_GW and N_GW. Levels are from the doped cell's valence edge, and their ranges are over the k-points that were run. The dopant's own are the states with over a quarter of their weight on it, within the energies that were looked at. For these levels, an edge that isn't well defined is taken as the undoped cell's, aligned by the potential at the cores, or, in a cell with no free carriers or partly filled band, as its lowest empty level, if that is higher.", "known_error": "Which of a dopant's carriers are bound, and its own levels, weren't checked against measurements, and one dopant in a cell can't be a mixture of charge states. Mo on 6.25% of In₂O₃'s In sites has no free electrons here in HSE06, though measured Mo-doped films have 2 to 5×10²⁰ cm⁻³. In our tests on F in ZnO and Al in Si, a cutoff of 620 eV with finer grids moved the meta-GGAs' change of gap, Fermi level and mass by at most 1%. For Al in 54 atoms of Si, a finer k-mesh moved HSE06's by 3%, 1% and under 1%. The array's shape matters. For 147 dopants in two shapes of cell, scaled to one concentration, r²SCAN's change of gap differed by a median of 0.012 eV (28% of it), and for one in ten by over 0.04 eV, or more than its own size.", "HSE06, a screened hybrid": {"k_mesh": "3×3×3, through Γ", "spin": "It was started with a moment, and the array's moments are all parallel. An edge's level is the two spins' mean.", "outcome": "The dopant mixes so strongly with the host's valence band that its holes are neither clearly free nor clearly bound, so they are given no number, Fermi level or mass.", "moment_bohr_magnetons": {"cell": 1.0, "in_the_dopant's_sphere": 0.13, "in_its_neighbours'": 0.49}, "undoped_gap_eV": 5.787, "conduction_edge": {"shift_eV": 0.321, "weight_kept_percent": 86, "on_the_dopant_percent": 13.0, "minority_spin_over_majority_eV": 0.027}, "valence_edge": {"note": "It isn't well defined, since the dopant spreads its weight over levels that lie well apart.", "split_in_the_majority_spin_between": [{"shift_eV": -0.966, "weight_percent": 41}, {"shift_eV": 0.553, "weight_percent": 45}]}, "impurity_bands_in_the_gap": [{"spin": "majority", "range_at_its_few_k_points_eV": [-0.01, 0.55], "on_the_dopant_percent": 19, "on_its_neighbours_percent": 42, "can_hold_electrons": 2}, {"spin": "minority", "range_at_its_few_k_points_eV": [0.14, 1.21], "on_the_dopant_percent": 24, "on_its_neighbours_percent": 48, "can_hold_electrons": 1}, {"spin": "minority", "range_at_its_few_k_points_eV": [0.65, 1.21], "on_the_dopant_percent": 21, "on_its_neighbours_percent": 44, "can_hold_electrons": 2}], "energies_looked_at_eV": [-1.6, 9.6], "notes": ["Its k-mesh is too coarse to give a wide band's mean level or filling, and may part one such band into several entries."]}, "r²SCAN, a meta-GGA": {"k_mesh": "6×6×6, shifted off Γ", "spin": "It was started with a moment, and the array's moments are all parallel. An edge's level is the two spins' mean.", "outcome": "The dopant mixes so strongly with the host's valence band that its holes are neither clearly free nor clearly bound, so they are given no number, Fermi level or mass.", "moment_bohr_magnetons": {"cell": 0.98, "in_the_dopant's_sphere": 0.14, "in_its_neighbours'": 0.46}, "undoped_gap_eV": 4.99, "conduction_edge": {"shift_eV": 0.335, "weight_kept_percent": 85, "on_the_dopant_percent": 13.0, "minority_spin_over_majority_eV": 0.026}, "valence_edge": {"note": "It isn't well defined, since the dopant spreads its weight over levels that lie well apart.", "split_in_the_majority_spin_between": [{"shift_eV": -0.886, "weight_percent": 44}, {"shift_eV": 0.617, "weight_percent": 42}]}, "impurity_bands_in_the_gap": [{"spin": "minority", "mean_eV": 0.19, "range_eV": [-0.02, 0.94], "filled_percent": 96, "on_the_dopant_percent": 25, "on_its_neighbours_percent": 47, "can_hold_electrons": 1}, {"spin": "majority", "mean_eV": 0.28, "range_eV": [0.1, 0.62], "filled_percent": 100, "on_the_dopant_percent": 20, "on_its_neighbours_percent": 43, "can_hold_electrons": 2}, {"spin": "minority", "mean_eV": 0.62, "range_eV": [0.46, 0.94], "filled_percent": 52, "on_the_dopant_percent": 21, "on_its_neighbours_percent": 44, "can_hold_electrons": 2}], "energies_looked_at_eV": [-1.4, 8.8]}, "TASK, a meta-GGA made for band gaps": {"k_mesh": "6×6×6, shifted off Γ", "spin": "It was started with a moment, and the array's moments are all parallel. An edge's level is the two spins' mean.", "outcome": "The dopant mixes so strongly with the host's valence band that its holes are neither clearly free nor clearly bound, so they are given no number, Fermi level or mass.", "moment_bohr_magnetons": {"cell": 0.98, "in_the_dopant's_sphere": 0.13, "in_its_neighbours'": 0.48}, "undoped_gap_eV": 5.445, "conduction_edge": {"shift_eV": 0.361, "weight_kept_percent": 86, "on_the_dopant_percent": 13.0, "minority_spin_over_majority_eV": 0.017}, "valence_edge": {"note": "It isn't well defined, since the dopant spreads its weight over levels that lie well apart.", "split_in_the_majority_spin_between": [{"shift_eV": -0.907, "weight_percent": 43}, {"shift_eV": 0.629, "weight_percent": 43}]}, "impurity_bands_in_the_gap": [{"spin": "minority", "mean_eV": 0.16, "range_eV": [-0.06, 0.96], "filled_percent": 96, "on_the_dopant_percent": 24, "on_its_neighbours_percent": 47, "can_hold_electrons": 1}, {"spin": "majority", "mean_eV": 0.28, "range_eV": [0.08, 0.63], "filled_percent": 100, "on_the_dopant_percent": 19, "on_its_neighbours_percent": 43, "can_hold_electrons": 2}, {"spin": "minority", "mean_eV": 0.63, "range_eV": [0.45, 0.96], "filled_percent": 52, "on_the_dopant_percent": 20, "on_its_neighbours_percent": 44, "can_hold_electrons": 2}], "energies_looked_at_eV": [-1.4, 9.3]}, "LAK, a meta-GGA made for gaps and bonding": {"k_mesh": "6×6×6, shifted off Γ", "spin": "It was started with a moment, and the array's moments are all parallel. An edge's level is the two spins' mean.", "outcome": "The dopant mixes so strongly with the host's valence band that its holes are neither clearly free nor clearly bound, so they are given no number, Fermi level or mass.", "moment_bohr_magnetons": {"cell": 0.99, "in_the_dopant's_sphere": 0.14, "in_its_neighbours'": 0.48}, "undoped_gap_eV": 5.528, "conduction_edge": {"shift_eV": 0.28, "weight_kept_percent": 86, "on_the_dopant_percent": 13.0, "minority_spin_over_majority_eV": 0.012}, "valence_edge": {"note": "It isn't well defined, since the dopant spreads its weight over levels that lie well apart.", "split_in_the_majority_spin_between": [{"shift_eV": -0.887, "weight_percent": 45}, {"shift_eV": 0.683, "weight_percent": 41}]}, "impurity_bands_in_the_gap": [{"spin": "minority", "mean_eV": 0.28, "range_eV": [0.09, 1.03], "filled_percent": 96, "on_the_dopant_percent": 25, "on_its_neighbours_percent": 48, "can_hold_electrons": 1}, {"spin": "majority", "mean_eV": 0.35, "range_eV": [0.16, 0.68], "filled_percent": 100, "on_the_dopant_percent": 20, "on_its_neighbours_percent": 43, "can_hold_electrons": 2}, {"spin": "minority", "mean_eV": 0.71, "range_eV": [0.55, 1.03], "filled_percent": 52, "on_the_dopant_percent": 21, "on_its_neighbours_percent": 45, "can_hold_electrons": 2}], "energies_looked_at_eV": [-1.4, 9.3]}}, "run_times": ["PBEsol relaxation of a doped cell in VASP, 6 runs (64 atoms): 156 to 247 s each on 8 vCPUs (AMD EPYC, Intel Xeon).", "r²SCAN relaxation of a doped cell in VASP, 2 runs (32 to 64 atoms): 409 to 435 s each on 8 vCPUs (AMD EPYC).", "r²SCAN relaxation of a doped cell in VASP (64 atoms): 1,861 s on 32 vCPUs (Intel Xeon).", "r²SCAN stress of the doped cell in VASP (32 atoms): 251 s on 8 vCPUs (AMD EPYC).", "r²SCAN stress of the undoped cell in VASP (32 atoms): 219 s on 8 vCPUs (AMD EPYC).", "r²SCAN bands of the doped cell in VASP (32 atoms): 231 s on 8 vCPUs (AMD EPYC).", "r²SCAN bands of the undoped cell in VASP (32 atoms): 164 s on 8 vCPUs (Intel Xeon).", "TASK bands of the doped cell in VASP (32 atoms): 260 s on 8 vCPUs (Intel Xeon).", "TASK bands of the undoped cell in VASP (32 atoms): 114 s on 8 vCPUs (Intel Xeon).", "LAK bands of the doped cell in VASP (32 atoms): 245 s on 8 vCPUs (AMD EPYC).", "LAK bands of the undoped cell in VASP (32 atoms): 155 s on 8 vCPUs (AMD EPYC).", "HSE06 bands of the doped cell in VASP (32 atoms): 1,145 s on 32 vCPUs (AMD EPYC).", "HSE06 bands of the undoped cell in VASP (32 atoms): 509 s on 16 vCPUs (AMD EPYC)."]}